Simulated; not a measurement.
{"formula": "DyMo6S8", "space_group": "R-3", "property": "surface energy and work function", "of": {"face": "(1 1 -2 0)", "termination": "half a plane of S, with half a plane of S at 1.10 Å and Mo at 1.33 Å beneath it as cut"}, "method": {"name": "r²SCAN on a slab", "program": "our DFT code", "known_error": "In our r²SCAN tests, work functions were 0.2 eV too low on average and up to 0.7 (37 faces of 16 crystals), and five elements' mean surface energies within 21% of measurement; compounds' are untested."}, "notes": ["The surface stress is rough: in our test on one face of a metal, it went from 0.8 to 1.9 N/m with the mesh and the thickness.", "The cut isn't flat, but goes round some atoms.", "The cut breaks 6.7 Dy–S (2.99 Å), 6.7 Mo–S (2.59 Å) and 3.4 Mo–Mo (3.21 Å) bonds per nm², for the two new faces together.", "The slab is bare and stoichiometric. A learned potential (PET-OMat) chose its cut and starting positions, from which r²SCAN relaxed it. A reconstruction may have been missed, and no other thickness was tried.", "The remaining notes are on the crystal's structure and ground state.", "Dy is calculated as trivalent, with its 4f electrons held in the core, so their moment and levels are left out. Its PAW file is pslibrary's, regenerated with an added f projector that was set by agreement with VASP."], "values": {"surface_energy_J_per_m2": 0.57, "work_function_eV": 5.22, "tensile_surface_stress_averaged_over_directions_N_per_m": 1.2, "outer_atoms_move_out_from_slab_middle_A": {"S": 0.07}}, "structure": {"cell": {"a": 9.125, "c": 11.322}, "sites": [["Dy", "3a", 0, 0, 0], ["Mo", "18f", 0.0179, 0.1757, 0.4024], ["S", "6c", 0, 0, 0.2383], ["S", "18f", 0.0022, 0.6221, 0.7489]], "relaxed_in": "r²SCAN", "starting_structure": "a calculated one from the Materials Project", "slab": {"atoms": 45, "thickness_A": 13.7, "surface_cell": {"a": 6.48, "b": 9.2, "gamma": 89.3}}}, "ground_state": {"method": "r²SCAN", "program": "our DFT code", "energy_above_hull_meV_per_atom": 0, "magnetic_order_without_4f_moments": "none"}, "notes_on_the_results": {"notes": ["The remaining notes are on the crystal's structure and ground state.", "The ground state's Fermi level lies about 0.2 eV below a gap of about 1.1 eV, with 1 hole between them for every 15 atoms."]}, "run_times": {"this_property": ["The learned potential PET-OMat, first guess at the structure, which DFT may not use (15 atoms): 7 s on 4 vCPUs (Intel Xeon).", "The learned potential PET-OMat, screening and relaxations of candidate slabs, 3 runs (at most 112 atoms): from 79 s (1 face) to 5.8 min (15 faces) on 16 vCPUs, summing to 9.1 min.", "Our DFT code, r²SCAN relaxation in a fixed cell, 3 runs (cell with vacuum): from 78 s (45 atoms, 24 k-points, 6 steps) to 2.3 min (60 atoms, 18 k-points, 7 steps) on 16 vCPUs (Intel Xeon), summing to 5.3 min.", "Our DFT code, r²SCAN single point, 6 runs: from 31 s (15 atoms, 810 k-points) to 2.6 min (60 atoms, 45 k-points, cell with vacuum) on 16 vCPUs, summing to 8.0 min.", "Together these used 6.0 vCPU-hours.", "These runs were for 3 cuts of its faces together."]}}